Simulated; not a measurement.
{"material": "amorphous Ge₁₄Te₅₀Se₃₆", "nominal_atomic_percent": {"Ge": 14.0, "Se": 36.0, "Te": 50.0}, "how_its_cells_were_made": "A learned potential (a NEP) cooled 6 melts of about 100 atoms (starting temperature 1200 K) at 0.7 K/ps, under 0.3 GPa, and another, PET-MAD, annealed them. VASP, in r²SCAN+rVV10 without spin, then relaxed each glass's atoms and volume at 0 K. The melts were cooled under a load, which was chosen to bring six trial glasses near their measured densities. So fast a quench leaves more disorder than a real glass has, and the composition may really crystallise or unmix.", "caution": "Some of these results are doubtful; see the notes after them.", "cell": "Number 1 of 6. One cell's values scatter about the glass's.", "atoms_in_the_cell": {"Ge": 14, "Se": 36, "Te": 50}, "structure": {"method": "A learned potential's quench, last relaxed in r²SCAN+rVV10 by our DFT code.", "cubic_cell_side_angstrom": 15.02, "positions_angstrom": {"Ge": [[1.1, 6.33, 6.53], [13.55, 4.94, 12.43], [1.82, 8.52, 3.63], [13.64, 5.31, 4.98], [14.29, 7.49, 2.07], [8.73, 3.9, 10.24], [9.17, 8.17, 2.28], [9.15, 11.69, 2.6], [9.97, 9.95, 5.51], [6.73, 5.46, 8.2], [15.01, 7.01, 9.83], [12.97, 11.51, 7.02], [8.79, 0.14, 9.88], [13.28, 2.23, 14.6]], "Se": [[12.4, 9.77, 8.54], [9.66, 7.75, 4.59], [0.43, 9.26, 9.42], [9.28, 1.73, 4.34], [7.26, 12.2, 1.24], [12.56, 14.9, 6.17], [8.16, 11.28, 4.73], [0.4, 6.42, 12.13], [1.61, 5.61, 8.73], [2.69, 7.92, 5.77], [11.7, 6.15, 11.59], [6.51, 3.39, 9.41], [2.35, 10.95, 1.24], [10.52, 10.02, 1.63], [6.31, 9.64, 11.91], [13.89, 7.19, 6.44], [11.97, 11.08, 4.89], [1.58, 6.85, 1.94], [9.79, 6.33, 0.95], [10.07, 13.33, 10.77], [12.14, 13.52, 8.03], [12.07, 3.79, 5.91], [11.92, 1.8, 12.7], [13.07, 7.98, 0.1], [12.77, 5.84, 2.87], [14.62, 9.34, 3.52], [12.16, 1.33, 1.46], [0.44, 1.39, 14.3], [3.41, 10.25, 3.27], [13.37, 4.62, 14.77], [13.4, 3.22, 7.76], [13.31, 12.04, 11.44], [10.48, 13.61, 2.51], [10.21, 2.1, 9.81], [0.86, 4.5, 5.02], [8.62, 4.36, 12.59]], "Te": [[7.04, 6.3, 12.38], [5.29, 5.02, 0.69], [13.86, 2.63, 11.26], [3.35, 11.57, 10.49], [8.54, 8.69, 12.65], [9.14, 6.08, 8.88], [12.61, 6.26, 9.17], [3.3, 13.96, 8.13], [1.91, 13.33, 12.08], [13.93, 1.84, 3.2], [14.24, 11.92, 0.31], [5.17, 0.76, 7.06], [6.29, 11.15, 8.04], [6.58, 0.56, 11.16], [3.85, 14.62, 0.43], [9.87, 9.75, 8.08], [14.66, 1.14, 6.82], [2.37, 14.86, 4.56], [6.8, 8.95, 1.47], [14.68, 9.59, 14.0], [14.82, 13.79, 10.34], [2.45, 9.11, 11.39], [4.5, 4.41, 4.93], [8.52, 14.46, 7.38], [6.23, 1.54, 0.01], [8.34, 14.7, 1.25], [9.31, 4.32, 2.64], [7.07, 5.11, 5.63], [1.1, 0.7, 1.75], [2.92, 5.31, 14.18], [4.93, 7.25, 8.56], [5.23, 7.01, 2.63], [12.45, 13.11, 13.56], [3.34, 1.7, 11.99], [0.5, 11.42, 6.5], [7.02, 0.4, 3.83], [4.13, 11.55, 14.59], [9.08, 2.64, 0.51], [0.46, 12.95, 4.14], [6.43, 12.92, 11.97], [4.19, 4.36, 11.94], [4.26, 12.02, 6.36], [6.48, 8.73, 6.78], [9.0, 12.81, 13.05], [3.32, 2.85, 7.5], [5.43, 2.77, 2.57], [8.19, 2.15, 6.63], [4.46, 8.83, 13.6], [1.87, 1.64, 9.62], [4.45, 13.72, 2.99]]}}, "density": {"method": "The volume that VASP's r²SCAN+rVV10 gave after the learned potential's quench.", "known_error": "It was about 4% under the measured density in 32 chalcogenide glasses and films.", "g_per_cm3": 5.02}, "thermal_conductivity": {"method": "Calculated by the harmonic theory of Allen and Feldman, in r²SCAN+rVV10 without spin, by our plane-wave PAW DFT code. That relaxed the cell's atoms again at its volume, to 0.003 eV/Å, and found its force constants by perturbation theory, at 300 eV and Γ. They were interpolated to 4×4×4 wavevectors, with the long-ranged forces of the Born charges. A mode's diffusivity sums its couplings to the others by the heat flux, and we gave that sum's delta function a Gaussian's standard deviation of 0.3 meV, which is four spacings of the lower half of the modes. The modes have Bose–Einstein statistics, and the structure is frozen at every temperature. Anharmonicity, the long free paths of sound waves, any electrons' heat and a film's interfaces are left out.", "known_error": "It usually reads low, and it failed its check on changes. For about 35 chalcogenide glasses and films at room temperature, it gave a median of about 0.75 of the measured value, and 0.6 to 1.15 for eight in ten. Most bulk selenides read about 0.7, as did Ge₂Sb₂Te₅, the best-measured film, while one laboratory's films and two Te-rich glasses mostly read high. It followed the changes among bulk Ge–Ga–Se glasses, but among like tellurides it did worse than assuming none. Other temperatures are unchecked, and many such glasses soften or crystallise below 600 K.", "cautions": ["Some of these results are doubtful; see the notes after them."], "at_300_k_w_per_m_k": 0.129, "along_x_y_and_z_at_300_k_w_per_m_k": [0.108, 0.15, 0.129], "by_temperature_w_per_m_k": {"100 K": 0.122, "150 K": 0.126, "200 K": 0.127, "250 K": 0.128, "300 K": 0.129, "400 K": 0.129, "500 K": 0.129, "600 K": 0.129}, "notes_on_the_results": {"cautions": ["In this cell, some interpolated modes away from Γ are imaginary, and are left out."]}}, "dielectric_response": {"method": "Perturbation theory in r²SCAN+rVV10 by our DFT code, on one shifted k-point, with the ions' part from the harmonic modes at Γ. One soft mode can dominate that part in a cell.", "known_error": "These weren't checked against measurements, and defect levels in a quenched cell's gap can inflate them. In 99 chalcogenide cells the electronic constant was a median 6% above that of a method in VASP, and the static one 9%. In this cell, the program warned that the k-points may be too few for this response.", "electronic_dielectric_constant": 12.4, "static_dielectric_constant": 21.9, "mean_born_charges_e": {"Ge": 2.55, "Se": -1.27, "Te": 0.2}}, "notes_on_the_results": {"caution": ["Some or all of this glass's cells have partly unmixed, into domains about as wide as a cell. So the values can depend on the cell's size, and needn't be a uniform glass's. "]}, "run_times": ["r²SCAN+rVV10 relaxation, perturbation theory with a field and Allen–Feldman sums in our DFT code (100 atoms): 2,461 s on 16 vCPUs (AMD EPYC)."]}